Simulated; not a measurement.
{"step": "Si–H → H in one of that atom's back bonds", "site": "a dangling bond on Si, backed by two Si and one O", "place": "0.6 Å into the Si from interface 2, the lower (001) face of Si under HfO₂", "stack": "HfO₂ on Si(001)", "series": ["H that leaves one passivated site, to end in a back bond (at H122, a dangling bond on Si, backed by two Si and one O) in a stack of HfO₂ on Si(001), by the charge", "the step X–H → H in one of that atom's back bonds (X is the site's own atom), at the dangling bonds in a stack of HfO₂ on Si(001)"], "model": "The clean cell has 237 atoms and is 10.9 × 10.9 Å in the plane. It repeats 17 Å of Si and 14 Å of amorphous HfO₂, with no vacuum. The cell is a periodic stack of 17 Å of Si(001), at its own r²SCAN lattice in the plane, and 14 Å of amorphous HfO₂, of about 10.0 g/cm³. The channel's two faces have 24 Si–O and 4 Si–H bonds, and 2 Si–Si between their own atoms. The film has just enough oxygen to close every shell. The learned potentials NEP89 and PET-MAD melted the film and cooled it over about 160 ps, with restraints that kept the faces' chosen bonds, the layers and a small dipole, and kept it from crystallising. It was chosen from several such quenches for a clean gap and a weak field in the channel, in r²SCAN. r²SCAN made and undid 24 defects in it, to let it settle, and relaxed its atoms and its period. A real interface has many local structures, and this is only one model.", "method": "Plane-wave PAW DFT in our DFT code, with waves that fade out about a cutoff of 510 eV and end at 561, the one k-point (¼, ¼, ¼) and 0.01 eV of Gaussian smearing. A model of springs sketched routes for this step, with its possible partners and the sides from which they meet. A learned potential followed those, and proposed 2 routes. The meta-GGA r²SCAN took a single point at each one's top, and relaxed the ends of each, with all atoms free in a fixed lattice. It ran a climbing-image nudged elastic band of five inner images on 2 of them, and the one with about the lowest top is given, with a preference for the named bonds and for low ends. The screened hybrid HSE06 then relaxed that route's ends and band again. The values in the double range-separated hybrid HISS are single points on HSE06's structures. The values in the GGA RPBE are single points on r²SCAN's structures. The periodic images of each stage's fitted dipole are removed by this study's own model of layered dielectrics. Every functional's start, top and end were solved with a search for lower electronic states. This is one step at one site of one model, and another mechanism can be lower. The energies have no vibrations, tunnelling or temperature.", "known_errors": "Against 10 measured activation energies of H₂'s reaction with dangling bonds and of the H's loss, with zero-point terms, HSE06 was 0.35 eV off on average (16% of their size). That missed our marks, but beat predicting no change between like cases. The others' mean misses were: HISS 0.36 eV (17%), r²SCAN 0.39 eV (18%). At the Si and Ge of a channel, its barriers counted from H₂ in the gas were on average 0.33 eV too low (21%), and its energies to free an H atom 0.48 eV too high (18%). Some of the measured barriers count from H₂ dissolved in the oxide, which could move that first error by 0.1 eV (6%) either way. Those are all in Si, SiGe, SiC or SiO₂, and no other material's, passivant's or step's energy was checked. In 162 cases drawn at random, a wider search from another seed found a top over 0.1 eV lower in r²SCAN for 11, by up to 1.05 eV (65% of its barrier). In 124 cases, VASP's r²SCAN barrier on the same structures differed by 0.01 eV on average (0.9%).", "notes": ["The two paths differ in whether O123–Hf211 changes, so some of the functionals' spread may come from that."], "conventions": "The reaction energy is the end's less the start's. Each is this route's own local minimum, with the reactants or the products side by side, and their lowest form can lie well under it. Atoms keep their numbers in the clean stack, but for added ones and the site's own H, which follow those, and z runs across the layers. Each near atom is given in one periodic image, so a bond may cross the cell's edge. An IAO charge is an atom's charge in our DFT code's intrinsic atomic orbitals.", "bonds_in_HSE06": {"broken": ["Si4–Si12", "O123–Hf211"], "formed": ["Si12–H238"]}, "barrier_eV": {"HSE06": 2.09, "HISS": 2.29, "r²SCAN": 2.01, "RPBE": 1.88}, "reverse_barrier_eV": {"HSE06": 0.11, "HISS": 0.18, "r²SCAN": 0.07, "RPBE": 0.04}, "reaction_energy_eV": {"HSE06": 1.98, "HISS": 2.11, "r²SCAN": 1.94, "RPBE": 1.85}, "agreement_of_the_functionals": {"spread_of_the_barrier": "0.41 eV, or 20% of HSE06's barrier", "all_give_the_reaction_energy_one_sign": true}, "paths": {"HSE06": {"distance_along_it_angstrom": [0.0, 0.4, 0.87, 1.36, 1.81, 2.38, 3.03], "uncorrected_energy_eV": [0.0, 0.06, 0.43, 1.53, 2.09, 1.99, 1.98], "lengths_angstrom": {"Si4–Si12": [2.33, 2.3, 2.29, 2.47, 2.75, 3.04, 3.07], "Si12–H238": [3.18, 3.01, 2.62, 2.15, 1.83, 1.58, 1.58], "O123–Hf211": [2.49, 2.49, 2.46, 2.46, 2.47, 2.58, 2.94]}}, "r²SCAN": {"distance_along_it_angstrom": [0.0, 0.35, 0.71, 1.11, 1.45, 1.84, 2.4], "uncorrected_energy_eV": [0.0, 0.05, 0.25, 0.84, 1.63, 2.01, 1.94], "lengths_angstrom": {"Si4–Si12": [2.33, 2.31, 2.3, 2.34, 2.53, 2.78, 3.04], "Si12–H238": [3.18, 3.05, 2.79, 2.4, 2.12, 1.83, 1.6]}}}, "hydrogen's_vibrations_in_r²SCAN": {"moving_atoms_with_all_others_held": ["H238"], "harmonic_modes_per_cm": {"start": [653, 741, 2127], "top": ["103i", 739, 1795], "end": [528, 1001, 1667]}, "zero_point_energy_to_add_eV": {"barrier": {"H": -0.061, "D": -0.043}, "reverse_barrier": {"H": -0.041, "D": -0.029}, "reaction_energy": {"H": -0.02, "D": -0.014}}}, "rates": {"about": "Estimates as (kT/h) exp(−barrier/kT), with any zero-point term above, and with no entropy or tunnelling. They are for atoms that already lie as at that end, so the supply of a reactant isn't in them. A barrier under 0.15 eV has none, nor has a path with no top between its ends, or an end that is held or that lies over a dip. The isotope ratio is from the harmonic partition functions of the modes above. An error of 0.1 eV is a factor of 18 at 125 °C, and of 6 at 400 °C.", "forward at 125 °C": {"log10_per_second": {"HSE06": -12.8, "HISS": -15.3, "r²SCAN": -11.8, "RPBE": -10.1}, "spread_in_decades": 5.2, "rate_over_that_with_D_for_every_moving_H": 1.9}, "forward at 400 °C": {"log10_per_second": {"HSE06": -2.0, "HISS": -3.5, "r²SCAN": -1.4, "RPBE": -0.5}, "spread_in_decades": 3.0, "rate_over_that_with_D_for_every_moving_H": 1.6}}, "electrons_in_HSE06": {"gap of Si, eV": 1.13, "start": {"iao_charges": {"H238": -0.12, "Si4": 0.69, "Si12": -0.15}}, "top": {"iao_charges": {"H238": -0.04, "Si4": 0.47, "Si12": -0.01}, "localised orbitals over the valence edge of Si": [{"eV": -0.18, "spin": "both", "filling": 1.0, "largest_shares": {"Si4": 0.27, "Si12": 0.12, "H238": 0.09, "Si11": 0.07}}]}, "end": {"iao_charges": {"H238": -0.11, "Si4": 0.47, "Si12": 0.09}, "localised orbitals over the valence edge of Si": [{"eV": -0.2, "spin": "both", "filling": 1.0, "largest_shares": {"Si4": 0.31, "Si11": 0.16, "H238": 0.06, "O117": 0.05}}]}}, "ends_in_HSE06": {"start": [{"atom": "H238", "bonds_angstrom": {"Si4": 1.488}}, {"atom": "Si4", "bonds_angstrom": {"H238": 1.488, "O117": 1.635, "Si11": 2.318, "Si12": 2.326}, "bond_angles_degrees": [102.1, 105.4, 110.3, 110.8, 111.8, 115.7]}, {"atom": "Si12", "bonds_angstrom": {"Si4": 2.326, "Si18": 2.353, "Si23": 2.354, "Si5": 2.373}, "bond_angles_degrees": [102.6, 107.5, 110.1, 111.8, 112.0, 112.8]}], "end": [{"atom": "H238", "bonds_angstrom": {"Si12": 1.576, "Si4": 1.695}, "bond_angles_degrees": [139.3]}, {"atom": "Si4", "bonds_angstrom": {"O117": 1.66, "H238": 1.695, "Si11": 2.385}, "bond_angles_degrees": [94.2, 98.8, 101.8]}, {"atom": "Si12", "bonds_angstrom": {"H238": 1.576, "Si23": 2.346, "Si18": 2.35, "Si5": 2.372}, "bond_angles_degrees": [95.9, 96.3, 109.3, 114.1, 115.2, 123.3]}]}, "near_atoms_in_HSE06_angstrom": {"start": {"H238": [-0.67, -0.9, -0.84], "Si4": [-1.32, -0.22, 0.32], "Si12": [0.22, 1.06, 1.5], "O117": [-2.38, 0.91, -0.21], "Si5": [1.66, 2.28, 0.05], "O116": [2.77, 1.13, -0.42], "O181": [1.06, 0.55, -2.77], "Si23": [1.57, -0.32, 2.84], "Si11": [-2.57, -1.7, 1.58], "O123": [1.14, 2.97, -1.36], "O202": [-1.67, 0.55, -3.05], "Si15": [2.98, -1.65, 1.51], "Hf211": [-0.19, 2.02, -3.24], "Si18": [-1.16, 2.46, 2.79], "O125": [2.05, -3.06, -1.22], "Si1": [-3.55, 2.04, 0.01], "Hf179": [-0.98, -1.25, -3.91], "O197": [0.36, -2.63, -3.35], "Si20": [-1.13, -3.0, 2.88], "O134": [-2.11, -2.55, -2.85], "Si19": [-3.98, -0.29, 2.81], "Si3": [-3.73, -3.26, 0.27], "Si13": [2.83, 3.78, 1.47], "Si31": [2.95, 1.07, 4.14], "O121": [-4.42, -2.8, -1.11], "Si26": [0.16, 3.76, 4.24]}, "top, those over 0.1 Å from the start": {"H238": [0.0, 0.0, 0.0], "Si4": [-1.48, -0.45, -0.09]}, "end, those over 0.1 Å from the start": {"H238": [-0.04, 0.08, 0.48], "Si4": [-1.45, -0.51, -0.26], "Si12": [0.38, 1.14, 1.56], "O117": [-2.26, 0.93, -0.15], "Si5": [1.83, 2.37, 0.14], "O116": [2.87, 1.18, -0.38], "O181": [1.08, 0.71, -2.67], "O123": [1.34, 3.17, -1.2], "Hf211": [-0.26, 2.0, -3.36], "O134": [-2.19, -2.59, -2.88], "Si13": [2.96, 3.82, 1.58]}}, "other_routes_in_r²SCAN": ["Its top lies 0.03 eV over the given one's."], "run_times": ["r²SCAN relaxation in our DFT code (237 atoms): 120 s on 16 vCPUs (AMD EPYC).", "r²SCAN single point with a search for lower states in our DFT code, 4 runs (237 atoms): 243 to 1,019 s each on 16 vCPUs (AMD EPYC, Intel Xeon).", "sketches of the reaction's routes from a model of springs: 4 s on 2 vCPUs (AMD EPYC).", "searches for saddles and their ends with a learned potential, and not DFT (237 atoms): 10 s on one shared H100.", "r²SCAN single point in our DFT code, 2 runs (237 atoms): 65 to 103 s each on 16 vCPUs (AMD EPYC, Intel Xeon).", "r²SCAN relaxation of a reaction's end in our DFT code, 4 runs (237 atoms): 151 to 405 s each on 16 vCPUs (Intel Xeon).", "r²SCAN elastic band in our DFT code, 2 runs (237 atoms): 1,090 to 1,599 s each on 16 vCPUs (AMD EPYC, Intel Xeon).", "HSE06 relaxation in our DFT code (237 atoms): 712 s on 16 vCPUs (AMD EPYC).", "HSE06 single point with a search for lower states in our DFT code (237 atoms): 1,194 s on 32 vCPUs (AMD EPYC).", "HSE06 relaxation of a reaction's end in our DFT code, 2 runs (237 atoms): 851 to 1,948 s each on 16 vCPUs (Intel Xeon, Intel Xeon 6975P-C).", "HSE06 elastic band in our DFT code (237 atoms): 3,031 s on 32 vCPUs (AMD EPYC).", "HSE06 single point with a search for lower states in our DFT code, 3 runs (237 atoms): 61 to 64 s each on one H100.", "HISS single point with a search for lower states in our DFT code, 3 runs (237 atoms): 78 to 85 s each on one H100.", "HISS single point with a search for lower states in our DFT code (237 atoms): 1,365 s on 32 vCPUs (AMD EPYC).", "RPBE single point with a search for lower states in our DFT code, 4 runs (237 atoms): 220 to 291 s each on 16 vCPUs (AMD EPYC, AMD EPYC 9755, Intel Xeon).", "r²SCAN displacements of hydrogen in our DFT code, 3 runs (237 atoms): 260 to 1,093 s each on 16 vCPUs (AMD EPYC, Intel Xeon)."]}